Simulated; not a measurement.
{"formula": "Y2MnCrO6", "space_group": "P2_1/c", "property": "refractive index and optical absorption", "method": {"name": "r²SCAN+U by independent particles, moved to HSE06's gap, without excitons, local fields, phonons or spin–orbit coupling", "program": "dft", "known_error": "We have no test on magnets, and in our tests on 54 other crystals with direct gaps over 1.2 eV, it missed the refractive index measured below the gap by 3% on average."}, "notes": ["The onsets share the error of HSE06's gap. In our tests on 44 magnetic insulators of 3d metals, HSE06 missed the measured gap, mostly an edge of absorption, by 0.7 eV on average, and was usually too wide.", "The remaining notes are on the crystal's structure and ground state.", "In our tests on oxides, the gap in r²SCAN with a U missed measured ones by 0.5 eV on average, and was about as often too wide as too narrow.", "r²SCAN+U can choose the wrong magnetic order, or give one to a crystal that really has none."], "caution": "Some of these results are doubtful; see the notes after them.", "values": {"refractive_index_at_long_wavelengths": 2.2, "electronic_permittivity": 4.85, "refractive_index_at_589_nm": 2.35, "refractive_index_at_589_nm_by_polarisation": {"at 10° from a": 2.17, "at 11° from c": 2.41, "along b": 2.45}, "birefringence_at_long_wavelengths": 0.15, "birefringence_at_589_nm": 0.277, "abbe_number": null, "onset_of_direct_absorption_at_1_per_μm_eV": 2.73, "onset_above_band_gap_eV": 0.03, "onset_of_direct_absorption_at_10_per_μm_eV": 2.74, "direct_absorption_at_589_nm_per_μm": 0, "efficiency_of_an_ideal_solar_cell_0.5_μm_thick_by_direct_absorption_percent": 8.2}, "structure": {"cell": {"a": 7.511, "b": 5.257, "c": 5.641, "beta": 90.42}, "sites": [["Y", "4e", 0.2503, 0.0184, 0.4263], ["Mn", "2a", 0, 0, 0], ["Cr", "2b", 0.5, 0, 0], ["O", "4e", 0.0549, 0.203, 0.6792], ["O", "4e", 0.2506, 0.6108, 0.5374], ["O", "4e", 0.4448, 0.193, 0.698]], "relaxed_in": "r²SCAN+U (U = 1.7 eV on Mn and 1 eV on Cr)", "starting_structure": "a calculated one from the Materials Project"}, "ground_state": {"method": "r²SCAN+U", "program": "dft", "energy_above_hull_meV_per_atom": 9, "magnetic_order": "antiferromagnetic"}, "notes_on_the_results": {"notes": ["Every transition is moved up by 1.38 eV, which makes the least direct gap 2.73 eV, as in HSE06. The band gap in HSE06 is 2.70 eV, and without phonons nothing is absorbed between the two.", "The transition across r²SCAN+U's least direct gap is weak: its Kane energy 2|p|²/m is 0.22 eV, as a mean over polarisations. No transition at that point up to 3.0 eV higher has a mean Kane energy of 1 eV. But absorption is strong just above that gap, so the transition across the least direct gap doesn't describe the edge.", "Some polarisation reaches 1 per μm at 2.73 eV, and at 3.59 eV all of them do, a spread of 0.85 eV. The first polarisation lies nearly perpendicular to the ab plane and the last at 15° from a, 82° apart.", "Up to 10 eV, the mean ε₂, smoothed, has peaks of 3.2 at 3.2 eV and 4.7 at 7.7 eV.", "The mean index rises by 0.2428 from 656 to 486 nm, for an Abbe number of 5.6, which doesn't count, since the crystal absorbs at or near those wavelengths.", "Sunlight (AM1.5G) offers 4.0 mA/cm² above the band gap of 2.70 eV, of which a film 500 nm thick on a mirror, with no reflection at its front, absorbs 3.7. With only the radiative loss of a perfect absorber with that gap, a film's efficiency would be 8.2%. That is as uncertain as the absorption near the edge.", "The shift exceeds the gap that it corrects, so the strength of the absorption near the edge is uncertain. Where that absorption is strong, the index is uncertain too, even at long wavelengths. In a magnet one shift for all transitions is crude, and those within an ion's own shell, which colour many such crystals, are missing. Its magnetic order, with its orbitals, has less symmetry than the given structure, and so adds to any difference between polarisations. Domains, or warmth, would average that part out."]}, "run_times": {"this_property": ["HSE06 single point with band energies (40 atoms, 18 k-points, bands at 3 k-points, spin-polarised): 8.5 min on 32 vCPUs (AMD EPYC).", "r²SCAN+U single point with independent-particle optics, 2 runs (40 atoms, 96 k-points, spin-polarised): 2.4 min (1 k-point for the optics, 129 empty bands) and 74 min (184 empty bands) on 16 vCPUs (AMD EPYC).", "Together these used 25 vCPU-hours."]}}